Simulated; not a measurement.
{"formula": "MgIrAsO6", "space_group": "P-31c", "property": "altermagnetism and spin splitting", "method": {"name": "r²SCAN", "program": "dft", "known_error": "Its classing of a given order agreed with a second analysis for all 137 antiferromagnets in our tests, so it is as sure as the calculated order and structure."}, "notes": ["These values belong to the calculated collinear order, which may well not be the real one, and another order would have others.", "The values leave out spin–orbit coupling.", "The remaining notes are on the crystal's structure and ground state.", "Without a U, r²SCAN can turn an insulating oxide or halide with moments into a metal.", "The magnetic orders were compared without spin–orbit coupling, which is strong on Ir, and can change which is lowest.", "r²SCAN can give a metal moments that are too large, or that the real one lacks, and can choose the wrong order."], "caution": "The crystal's structure or ground state is in some doubt; see the notes after the results.", "values": {"is_altermagnet": false, "largest_spin_moment_within_a_sphere_μB": 0.75}, "structure": {"cell": {"a": 4.971, "c": 8.856}, "sites": [["Mg", "2b", 0, 0, 0], ["Ir", "2c", "1/3", "2/3", 0.25], ["As", "2d", "2/3", "1/3", 0.25], ["O", "12i", 0.0172, 0.3614, 0.6364]], "relaxed_in": "r²SCAN", "starting_structure": "a calculated one from the Alexandria database"}, "ground_state": {"method": "r²SCAN", "program": "dft", "energy_above_hull_meV_per_atom": 69, "magnetic_order": "antiferromagnetic"}, "notes_on_the_results": {"notes": ["In the calculated order, spins are parallel out to 4.97 Å, and opposed in all of the Ir–Ir pairs at 5.28 Å and in all at 7.25 Å. The real crystal's pattern can be another.", "It isn't an altermagnet, since an inversion takes one spin's atoms to the other's, which makes the two spins' bands the same at every k-point. None of the orders that were searched is one.", "The remaining notes are on the crystal's structure and ground state.", "Spin–orbit coupling takes the ground state's density of states at the Fermi level from 0.12 to 0.07 per eV per atom.", "By the formula's charges, its Ir has four 5d electrons, and in an octahedron spin–orbit coupling usually leaves such an ion with no moment (J = 0). So the real crystal may well have no moments on Ir, and no order of them. In our tests K₂OsBr₆ and Ba₂YIrO₆ kept their moments even with the coupling, though both are really non-magnetic (Warzanowski et al., doi:10.1103/PhysRevB.108.125120, 2023; and Hammerath et al., arXiv:1707.06027, 2017)."]}}